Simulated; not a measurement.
{"formula": "Rb2SiCl5F", "space_group": "I4mm", "property": "band gap", "method": {"name": "HSE06, without phonons or spin–orbit coupling, but for the values that name the coupling", "program": "dft"}, "values": {"band_gap_eV": 5.0, "gap_type": "direct", "valence_top_at": "Γ", "conduction_bottom_at": "Γ", "least_direct_gap_eV": 5.0, "band_gap_with_spin_orbit_eV": 4.99}, "structure": {"cell": {"a": 6.874, "c": 9.479}, "sites": [["Rb", "4b", 0, 0.5, 0], ["Si", "2a", 0, 0, 0.2476], ["Cl", "2a", 0, 0, 0.4815], ["Cl", "8c", 0.2304, 0.2304, 0.2486], ["F", "2a", 0, 0, 0.0736]], "relaxed_in": "r²SCAN+rVV10", "starting_structure": "a calculated one from the Alexandria database"}, "ground_state": {"method": "r²SCAN+rVV10", "program": "dft", "energy_above_hull_meV_per_atom": 12, "band_gap_eV": 4.1, "magnetic_order": "none"}, "notes_on_the_results": {"notes": ["The gap with spin–orbit coupling is HSE06's, less the 0.01 eV that the coupling takes from the gap in r²SCAN on this structure."], "on_the_method": {"known_error": "In our tests on ten ionic halides to which it gave 4 to 6 eV, HSE06 was 1.1 to 2.6 eV narrower than the measured band gap."}}, "run_times": {"this_property": ["HSE06 single point with band energies (9 atoms, 3×3×3 k-mesh, bands at 4 k-points): 8 s on 16 vCPUs (AMD EPYC).", "r²SCAN single point, 2 runs (9 atoms): 10 s (75 k-points) and 19 s (192 k-points) on 4 vCPUs (Intel Xeon).", "r²SCAN single point with band energies, 2 runs (9 atoms, 75 k-points): 13 s (bands at 3 k-points) and 20 s (bands at 34 k-points) on 4 vCPUs (Intel Xeon).", "r²SCAN+SOC single point with band energies (9 atoms, 75 k-points, with a search for the band edges over many further k-points): 34 s on 16 vCPUs (Intel Xeon).", "Together these used 15 vCPU-minutes.", "Of these, the runs added for a study of the band edges with spin–orbit coupling (methods run: r²SCAN, r²SCAN+SOC) used 13 vCPU-minutes.", "A calculation may also rest on runs that weren't added for it."]}}